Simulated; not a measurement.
{"formula": "C4H14MnN8O6", "space_group": "P-1", "property": "magnetocrystalline anisotropy and orbital moments", "method": {"name": "r²SCAN with spin–orbit coupling, in the projected form, by second variation", "program": "dft", "known_error": "On insulators with first-row d³ or high-spin d⁵ ions in our tests, it missed the measured anisotropy by up to 0.35 meV per magnetic atom. On eight of those in the DFT code, second variation missed by up to 0.13 meV, which was half of that crystal's measured value, and gave the wrong sign for one with a tiny anisotropy. r²SCAN has no unique form for spins that can tilt. On 60 random magnets with small cells, in the DFT code but with older PAW data and coarser k-meshes, the spin–orbit part in its multicollinear form, which we trust less, differed from the projected form's by a median of 21%, and had the other sign for 6. In the projected form, second variation came within 10% of self-consistent runs for 56 of the 58 of those that had both."}, "notes": ["These values belong to the calculated collinear order, which may well not be the real one, and another order would have others.", "The anisotropy is for 0 K, and includes the dipolar energy.", "The remaining notes are on the crystal's structure and ground state.", "Without a U, the gap in r²SCAN+rVV10 of a compound with moments on an open d shell can be several times too narrow.", "r²SCAN+rVV10 can choose the wrong magnetic order, or give one to a crystal that really has none."], "caution": "Some of these results are doubtful; see the notes after them.", "values": {"anisotropy_constant_MJ_per_m3": 0.008, "anisotropy_energy_meV_per_magnetic_atom": 0.015, "easy_axis": "[0.98 1 −0.21]", "hard_axis": "[1 −0.82 0.05]", "direction_is_clear_of_the_known_error": false, "spin_magnetisation_T": 0.19}, "structure": {"cell": {"a": 6.214, "b": 7.186, "c": 7.881, "alpha": 71.02, "beta": 74.94, "gamma": 69.89}, "sites": [["Mn", "1a", 0, 0, 0], ["C", "2i", 0.1387, 0.7059, 0.3706], ["C", "2i", 0.208, 0.1317, 0.555], ["O", "2i", 0.1432, 0.1863, 0.069], ["O", "2i", 0.3572, 0.7915, 0.9362], ["O", "2i", 0.3315, 0.4672, 0.8327], ["N", "2i", 0.0473, 0.1672, 0.7042], ["N", "2i", 0.0989, 0.6667, 0.5517], ["N", "2i", 0.1232, 0.2295, 0.3997], ["N", "2i", 0.4294, 0.0067, 0.5737], ["H", "2i", 0.1466, 0.1966, 0.1912], ["H", "2i", 0.1893, 0.304, 0.9783], ["H", "2i", 0.3049, 0.6398, 0.2959], ["H", "2i", 0.2541, 0.5312, 0.7219], ["H", "2i", 0.3211, 0.5833, 0.8764], ["H", "2i", 0.4703, 0.7364, 0.0187], ["H", "2i", 0.4307, 0.8609, 0.8162]], "relaxed_in": "r²SCAN+rVV10", "starting_structure": "a measured one from the Crystallography Open Database"}, "ground_state": {"method": "r²SCAN+rVV10", "program": "dft", "energy_above_hull_meV_per_atom": 185, "magnetic_order": "ferromagnetic", "kind_of_order_is_decided_in_this_method": false}, "notes_on_the_results": {"notes": ["Spin–orbit coupling is added to the collinear state by second variation. In r²SCAN the spin moments within atomic spheres are Mn 4.18 μB. Without spin–orbit coupling, and on a rough k-mesh, the gap is about 0.5 eV.", "The easiest direction comes out as [0.98 1 −0.21]. Spins along [−0.17 −0.15 1] cost 0.0154 meV per magnetic atom more, and along [1 −0.82 0.05], the hardest, 0.0260. The barrier between the first two is K = 0.0080 MJ/m³, to within about 0.0001 from the k-points and their smearing. K is less than semilocal functionals usually miss by in an insulator, so which direction is easier isn't settled.", "In meV per magnetic atom, the energy along [−0.17 −0.15 1] less that along [0.98 1 −0.21] is made of +0.0046 from spin–orbit coupling in second variation and +0.0108 from the dipolar fields between the atoms (without a sample's shape). Half the change in each element's spin–orbit energy is Mn +0.0140, C −0.0003, O −0.0088, N +0.0004, H +0.0000. That splits what two elements cause together equally between them, and would add up to the first part if second order were exact.", "Orbital moments projected on orthogonalised (Löwdin) atomic orbitals are all under 0.002 μB.", "The anisotropy field 2|K|/M would be 0.107 T and the hardness 0.53, but no field, magnetic hardness or energy product is given as a value, since K's sign isn't settled.", "The elements' parts nearly cancel, so second variation may be far off a self-consistent result.", "The dipolar part is summed over the spin density of the run without spin–orbit coupling. It leaves out each atom's field on itself, taking an atom to be all the points that lie nearest to it. With touching spheres as the atoms, it would be +0.0056 meV per magnetic atom, in place of +0.0108.", "In its projected form, r²SCAN sees the spin density only along the direction that is being tested, so a tilt of the spins away from that direction has no exchange field.", "The finest k-mesh has 480 points, with a smearing of 0.05 eV. The directions are compared by their free energies at that smearing. The PAW data and the cutoff, of 594 eV, are the defaults of the DFT code.", "The remaining notes are on the crystal's structure and ground state.", "The magnetic order is undecided, since the lowest states are too close to rank with confidence.", "The gap depends on the order: in r²SCAN+rVV10 and on the same k-points, another state, with opposed spins and no net moment, has a gap that is 0.08 eV wider."]}, "run_times": {"this_property": ["r²SCAN single point (33 atoms, 60 k-points, spin-polarised): 90 s on 4 vCPUs (Intel Xeon).", "NumPy and SciPy, dipolar sum over the spin density: 64 s on 4 vCPUs (Intel Xeon).", "r²SCAN single point with force-theorem magnetic anisotropy, continued from the converged state (33 atoms, 60 k-points, 480-point k-mesh for the non-self-consistent bands, spin-polarised): 14 min on 4 vCPUs (Intel Xeon).", "Together these used 67 vCPU-minutes."]}}